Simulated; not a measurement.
{"formula": "Li3DySb2", "space_group": "P-3m1", "property": "point defect", "of": {"defect": "Mg on Li's site", "site": ["Li", "2d", "1/3", "2/3", 0.1475]}, "method": {"name": "HSE06 supercell at one k-point, with the atoms held where r²SCAN left them after a search in PBEsol, and corrected for its size", "program": "VASP 6.6.1, with our DFT code for the band gap and the permittivities, and pydefect 0.10.1 for the correction", "known_error": "Twenty donors' levels were 0.13 eV from measured ones on average, but the eight deeper than 0.1 eV were 0.3 off and the worst 1.2; those tests had no host whose gap r²SCAN closes."}, "notes": ["Charges from +1 to −1 were calculated, in a supercell of 54 atoms whose images lie 10.6 Å apart. There, at one mean-value k-point, away from Γ, VASP relaxed eleven defect structures with PBEsol, and then, with r²SCAN, the best at each charge that the defect held. A relaxation stops, often at its first step in the second functional, once it is predicted to gain under 4 meV more in the first or 8 meV in the second, and that gain is counted. One that runs out of steps may have up to 50 meV left. The size correction (after Kumagai and Oba) uses a static permittivity of 24 to 28 by axis, from our DFT code's perturbation theory with r²SCAN. That functional gives this crystal next to no gap, so the permittivity is a rough one, from a coarse k-mesh that avoids the points of high symmetry. Of two sites it is on the one that is lowest at a charge of +1, by 0.02 eV in PBEsol. Its other charges were started only there, and on another site its levels may differ.", "A shallow level's depth isn't the hybrid's own, since the model takes its mass and permittivity from the study in r²SCAN.", "The remaining notes are on the crystal's structure and ground state.", "Dy is calculated as trivalent, with its 4f electrons held in the core, so their moment and levels are left out. Its PAW file is pslibrary's, regenerated with an added f projector that was set by agreement with VASP.", "The ground state's values with spin–orbit coupling are our DFT code's without it, plus the changes that VASP finds in r²SCAN, since our DFT code can't add it with our PAW files that hold 4f electrons in the core."], "caution": "Some of these results are doubtful; see the notes after them.", "values": {"host_band_gap_eV": 0.12, "stable_charges": [1, 0], "transition_levels": [{"charges": "+1/0", "above_valence_band_eV": 0.12, "below_conduction_band_eV": 0.0, "kind": "shallow donor"}]}, "structure": {"cell": {"a": 4.527, "c": 7.172}, "sites": [["Li", "1a", 0, 0, 0], ["Li", "2d", "1/3", "2/3", 0.1475], ["Dy", "1b", 0, 0, 0.5], ["Sb", "2d", "1/3", "2/3", 0.7479]], "relaxed_in": "r²SCAN", "starting_structure": "a calculated one from the Materials Project"}, "ground_state": {"method": "r²SCAN", "program": "our DFT code", "energy_above_hull_meV_per_atom": 0, "magnetic_order_without_4f_moments": "none"}, "notes_on_the_results": {"notes": ["VASP then ran HSE06 on two of the defect's structures and on the perfect cell, with the atoms held. Those are the states that were stable in r²SCAN or might become so, and the hybrid hasn't tested any other charge. The valence-band top is the perfect cell's highest level, moved by r²SCAN's step from its k-point to the true top, and the gap of 0.1 eV is HSE06's by our DFT code. Spin–orbit coupling is left out, and may narrow that gap by up to a few tenths of an eV. The 4f electrons of Dy are held in the core, so any band edge, level or trapping that they would bring is left out.", "As the Fermi level rises through the gap, the defect's charge goes from +1 to 0. (+1/0) is shallow: no deeper state of its electron was found, and a hydrogen-like model with a calculated band mass of 0.32 free-electron masses binds it by under 0.01 eV. No negative state was found to be stable in the gap.", "Counting from the valence-band top, the study from r²SCAN's energies, in the same gap, has (+1/0) shallow, under 0.01 eV from the conduction-band bottom by a hydrogen-like model.", "At a charge of +1, it has 4 Sb at 2.75 to 2.86 Å and 4 Li at 2.96 to 3.35 Å, where Li had 4 Sb at 2.72 to 2.87 Å and 4 Li at 2.82 to 3.36 Å.", "In HSE06 some of the charge is in a band at a charge of 0, so that state is left out.", "At a charge of −1 the extra electrons spread widely from each of the search's usual starting structures that settled in PBEsol, whose conduction band lies too low. So four distorted starting structures were relaxed again at a k-point where that band lies 0.10 eV higher. None gave a settled structure with those electrons localised in the gap. A DX centre isn't ruled out.", "These further numbers aren't settled. A state at a charge of 0 isn't counted, since some of the charge is in a band. If it is counted, then by HSE06's own states, at +1 and 0, (+1/0) lies 0.12 eV inside the conduction band. The energy of so spread an electron depends on the cell. At its one k-point, the perfect crystal's lowest empty level lies 0.40 eV above the conduction-band bottom, and the electron gains up to 0.11 eV by exchange with itself.", "With so narrow a gap in r²SCAN the bands are far from parabolic, so the band mass is rough, and so is a shallow level's depth. Only the nearest neighbours are listed, so longer bonds may be left out.", "In r²SCAN the crystal's bands meet or nearly do, so its step to the valence-band top is rough.", "The remaining notes are on the crystal's structure and ground state.", "The ground state's bands, in r²SCAN, touch or overlap only slightly, and that functional can close a real gap."]}, "run_times": {"this_property": ["Our DFT code, r²SCAN single point, 2 runs (6 atoms): 6 s (100 k-points) and 8 s (384 k-points) on 4 vCPUs (AMD EPYC).", "Our DFT code, HSE06 single point with band energies (6 atoms, 144 k-points, bands at 1 k-point): 38 s on 16 vCPUs (AMD EPYC).", "Our DFT code, r²SCAN single point with band energies (6 atoms, 196 k-points, bands at 4 k-points): 7 s on 4 vCPUs (AMD EPYC).", "Our DFT code, r²SCAN DFPT permittivity and Born charges with their ground state (6 atoms, 75 k-points): 1.8 min on 4 vCPUs (AMD EPYC).", "Our DFT code, r²SCAN DFPT Γ-point phonons with their ground state (6 atoms, 75 k-points): 4.2 min on 4 vCPUs (AMD EPYC).", "pydefect, finite-size charge corrections, 11 runs: 2 to 3 s each on 4 vCPUs, summing to 26 s.", "Its runs, timed or not, include those on the perfect crystal, and the semilocal search for the defect's structures."]}}